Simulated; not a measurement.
{"title": "HCl breaking the Si–O back bond of (*O)₂SiF₂, on amorphous SiO₂ with 1.4 free OH per nm² (after 1 HF), at site 1", "sort": "cleavage of a back bond", "process": "chemical etching, by neutral molecules or atoms in a vacuum, with no ions, light or solvent", "equation": "(*O)₂SiF₂ + HCl(g) → (*O)SiClF₂ + *OH", "notation": "A star marks an atom that is bound to the rest of the solid, a dot a dangling bond, and (g) one molecule or atom in the gas.", "surface": "amorphous SiO₂ with 1.4 free OH per nm². On the reacting Si atom, F took the place of OH. The surface had already been through (*O)₃SiF + HF(g) → (*O)₂SiF₂ + *OH. Each earlier step gave the lowest such product that a search found, whatever its barrier. The values are those of this slab's site 1 alone, and a glass's other sites can differ widely, even with the same formula.", "molecules": ["HCl, hydrogen chloride"], "series": [{"series": "A molecule breaks one of a surface atom's bonds (the proton's relay: none; the surface: amorphous SiO₂ with 1.4 free OH per nm²; the site: 1; the bond: to *O (a back bond); the atom's end groups: F₂; the atom's bonds to the solid: 2; the earlier steps: 1 × HF)", "what_changes": "the etchant", "here": "HCl"}, {"series": "A molecule breaks one of a surface atom's bonds (the etchant: HCl; the proton's relay: none; the atom's end groups: F₂; the atom's bonds to the solid: 2; the earlier steps: 1 × HF; the kind of bond: one to the solid)", "what_changes": "the surface and its site, and where an atom has unlike bonds the one that breaks", "here": "amorphous SiO₂ with 1.4 free OH per nm²; site 1; (*O)₂SiF₂; bond to *O (a back bond)"}, {"series": "A molecule breaks one of a surface atom's bonds (the etchant: HCl; the proton's relay: none; the surface: amorphous SiO₂ with 1.4 free OH per nm²; the site: 1; the atom's end groups at first: F; the kind of bond: one to the solid; the earlier steps' gas: HF)", "what_changes": "the number of earlier steps on that atom", "here": "1, (*O)₂SiF₂, bond to *O (a back bond)"}], "method": {"slab": "The slab was cut from a glass that the learned potential PET-MAD-S 1.6 quenched from the melt, and that r²SCAN+rVV10 relaxed to zero stress. Its lower part is held, and the cut bonds there are capped with H or OH. That potential chose which silanols to condense, and annealed the top, and r²SCAN+rVV10 then chose among several forms. For this record DFT relaxed all but the 34 held atoms of the slab's 96 (Si₂₉H₈O₅₇F₂), in a periodic cell of 12.05 by 12.04 Å at 91° (1.45 nm²) that is 25 Å high. The cell's sides and the held atoms' places were set beforehand, with our DFT code, another plane-wave PAW code.", "dft": "Plane-wave PAW DFT in VASP 6.6.1, with a cutoff of 500 eV, the Γ point alone, Gaussian smearing of 0.01 eV and a dipole correction. Each gas is one molecule in a box, at the same cutoff. The PAW datasets are VASP's Cl_h, F_GW_new, H_GW, O_GW_new and Si, whose projectors are applied in real space on slabs. Structures were converged on r²SCAN+rVV10's own forces, to 0.03 eV/Å unless a doubt says otherwise, by our optimiser, in which a learned potential only chooses the next point. Each energy is then a single point from a fresh start, with its total moment held at a whole number. Where a closed shell on a slab had orbitals that polarise easily, or a narrow gap, a start with opposed moments was tried too, and a triplet if that won, if the gap was narrow or, in r²SCAN+rVV10, if one atom had filled and empty levels close together. A molecule with a small gap was tried at other total moments. Other methods began from r²SCAN+rVV10's moments, and on a slab kept an open shell's total. The lowest state is given, and that search can miss a lower one. The values in HSE06-D3(BJ), rev-vdW-DF2 and RPBE are such single points on r²SCAN+rVV10's structures, and not those methods' own minima or saddles. RPBE has no dispersion term, so can put a state that dispersion binds, as it does a large adsorbed molecule, far too high. Short launches in RPBE start each run, seed its spins, and print the charges of r²SCAN+rVV10's orbitals, which they then hold still. Their energies and forces, of which VASP can warn, aren't used. HSE06's exact exchange is on VASP's coarser grid (PRECFOCK = Fast), which by an estimate puts about 1% of such cases off by 0.02 to 0.05 eV, or over 10% of a small value.", "search": "Paths were searched with the potential PET-MAD (PET-MAD-S 1.6, learned from r²SCAN without spin), with D3(BJ) added. From 2 choices of reacting atoms it relaxed 172 poses with the bonds half made, tried to climb from 25 of them to saddles, and drove the bonds from 16 other starts, and found 16 paths, repeats included. 2 of the lowest paths were then tried in DFT. The record gives one that runs downhill from the gas if there is one, and otherwise the lowest, preferring those without side reactions. Each saddle has a negative curvature in DFT, and was followed down on both sides. A lower path, or another reaction altogether, may exist. Any barrier between the gas and the path's start wasn't searched for in DFT. Beside those counts, a second search from 31 new starts, with another learned potential, offered DFT no further path. The lowest product was also sought by a second search, from new starts.", "clusters": "A value “on a cluster” is the slab's in HSE06-D3(BJ), plus the named method's less HSE06-D3(BJ)'s on H15ClF2O7Si5, which is cut from each structure around the reacting atoms, with H on its 14 cut bonds. A gas is its own cluster. Those runs are PySCF's, all-electron and scalar-relativistic (X2C), with density fitting and no counterpoise correction. The functionals are in x2c-TZVPPall with added diffuse functions, and the VV10 and rVV10 terms are evaluated on densities that were converged without them. Whatever the cluster leaves out, such as most of a molecule's binding by dispersion, stays the hybrid's. As a test of the cut, the change from r²SCAN+rVV10 to HSE06-D3(BJ) in the barrier differs by 0.02 eV between cluster and slab, or 2% of that value. In six steps of deposition, ωB97M-V's values on a cluster lay a mean 0.07 eV (6%) from its values on the whole slab in our DFT code, mostly binding more, and 0.19 eV (25%) for one adsorption.", "zero_point_terms": "They are harmonic, from the vibrations of 8 atoms at and around the reacting bonds, with all the others held. DFT's are from central differences of 0.03 Å, which soften the turning of an X–H, so that a free H₂'s or HF's reads up to about 200i cm⁻¹. "}, "known_errors": ["Where 17 saddles from the same search were set against experiments, mostly for small molecules on silicon and metals, r²SCAN+rVV10's energy from the gas was off by 0.38 eV on average (70% of their mean size), and too low in 16. Against seven measured activation energies of eliminations from silanes, halodisilanes and germanes in the gas, r²SCAN+rVV10 with zero-point terms was off by 0.18 eV on average (8%), and missed our mark on the changes between like reactions (0.28 eV off, or about 100% of their mean size). On those molecules ωB97M-V (7%) and CCSD(T) (5%) met our marks. The highest step of one atom's removal didn't predict the measured activation energies of eight whole etches of Si and SiO₂, and missed our mark. Three of those, all by halogens or their atoms, had a stage for which no path to a stable product was found, and the other five were off by 0.8 eV on average (about 80%). These checks, and any counts of repeated searches, are from calculations in our DFT code, another code. The quickest 26 of 28 steps that were searched afresh in both codes had the same sort of outcome, though in one a search found only a part of the path. Their r²SCAN+rVV10 barriers and other energies differed by a mean 0.018 eV (under 2%), and by at most 0.05 eV but for two reaction energies (0.13 and 0.28 eV), whose searches probably found different products. The other 2 weren't compared.", "In a random 44 steps with a whole barrier, a harder search from another seed moved that by a mean 0.04 eV (3%), and lowered no highest saddle by over 0.05 eV, but in two it found only a barrier 0.3 or 0.5 eV (5 or 48%) higher. Of eight with a partial or stray path, it lowered one by 1.05 eV (75% of those barriers' mean). Of 11 with no barrier, it gave a saddle in one. ", "Energies are electronic ones, extrapolated to no smearing, with no zero-point, thermal or entropy terms and no spin–orbit coupling. They hold for this slab and coverage, and the slab's size wasn't varied for this case.", "A surface that earlier steps prepared may not be in its lowest form. "], "doubts": ["This is one patch of 1.5 nm² of one glass, whose sites differ from each other and from other patches'. It has strained small rings, and hollows about 5 Å deep. Its two silanols are a vicinal pair, with no hydrogen bond. One top Si is strongly flattened, and may be unusually reactive."], "reacting_bonds": {"mechanism_searched": "The reacting Si atom gains Cl, and the O atom from which it parts gains H.", "site_and_mechanism": "directly", "bonds_to_form": ["Si79–Cl97", "O70–H98"], "bonds_to_break": ["Cl97–H98", "Si79–O70"]}, "outcome": "Two saddles were found on the path.", "values": [{"quantity": "barrier", "definition": "The energy of saddle 2 less that of the path's start. It's the path's largest rise from a minimum to a later saddle.", "eV": {"r²SCAN+rVV10": 1.31, "HSE06-D3(BJ)": 1.35, "rev-vdW-DF2": 1.26, "RPBE": 1.53, "ωB97M-V on a cluster": 1.31}, "agreement": "The slab's 3 methods with dispersion span 0.09 eV, or 7% of r²SCAN+rVV10's value.", "zero_point_term_to_add_eV": {"r²SCAN+rVV10": 0.09}}, {"quantity": "saddle's energy from the gas", "definition": "The energy of saddle 2 less that of the reactants apart. It's negative where the saddle lies below the gas's level.", "eV": {"r²SCAN+rVV10": 0.92, "HSE06-D3(BJ)": 0.97, "rev-vdW-DF2": 0.9, "RPBE": 1.75, "ωB97M-V on a cluster": 0.96}, "agreement": "The slab's 3 methods with dispersion agree on the sign, and span 0.07 eV, or 8% of r²SCAN+rVV10's value. RPBE, without dispersion, has the same sign as r²SCAN+rVV10.", "zero_point_term_to_add_eV": {"r²SCAN+rVV10": 0.15}}, {"quantity": "reverse barrier", "definition": "The energy of saddle 2 less that of the path's end. It's the largest such rise on the way back from the path's end.", "eV": {"r²SCAN+rVV10": 0.71, "HSE06-D3(BJ)": 0.77, "rev-vdW-DF2": 0.69, "RPBE": 0.81, "ωB97M-V on a cluster": 0.74}, "agreement": "The slab's 3 methods with dispersion span 0.08 eV, or 11% of r²SCAN+rVV10's value.", "zero_point_term_to_add_eV": {"r²SCAN+rVV10": 0.03}}, {"quantity": "largest rise", "definition": "Each method's own largest rise from one state to a later one, between the reactants and the products, among the states that it calculated. In r²SCAN+rVV10 it's from the path's start to saddle 2.", "eV": {"r²SCAN+rVV10": 1.31, "HSE06-D3(BJ)": 1.35, "rev-vdW-DF2": 1.26, "RPBE": 1.75, "ωB97M-V on a cluster": 1.31}, "agreement": "The slab's 3 methods with dispersion span 0.09 eV, or 7% of r²SCAN+rVV10's value.", "zero_point_term_to_add_eV": {"r²SCAN+rVV10": 0.09}}, {"quantity": "adsorption energy", "definition": "The energy of the path's start less that of the reactants apart. It's negative where the gas binds, before it reacts. Only places near the reacting sites were searched.", "eV": {"r²SCAN+rVV10": -0.39, "HSE06-D3(BJ)": -0.38, "rev-vdW-DF2": -0.36, "RPBE": 0.22, "ωB97M-V on a cluster": -0.35}, "agreement": "The slab's 3 methods with dispersion agree on the sign, and span 0.03 eV, or 8% of r²SCAN+rVV10's value. RPBE, without dispersion, has the opposite sign to r²SCAN+rVV10.", "zero_point_term_to_add_eV": {"r²SCAN+rVV10": 0.05}}, {"quantity": "reaction energy", "definition": "The energy of the path's end less that of the reactants apart. It's negative where the step releases energy. The product is the minimum in which this path ends, and may not be the lowest.", "eV": {"r²SCAN+rVV10": 0.21, "HSE06-D3(BJ)": 0.2, "rev-vdW-DF2": 0.21, "RPBE": 0.93, "ωB97M-V on a cluster": 0.22}, "agreement": "The slab's 3 methods with dispersion agree on the sign, and span 0.01 eV, or 5% of r²SCAN+rVV10's value. RPBE, without dispersion, has the same sign as r²SCAN+rVV10.", "zero_point_term_to_add_eV": {"r²SCAN+rVV10": 0.11}}, {"quantity": "reaction energy to the lowest product found", "definition": "The same equation's energy, to the lowest product of a separate search over sites and conformers, which a learned potential proposed and DFT relaxed. No path to that product was calculated. This case's series take this value. Its route or site: directly. In it O68 is bonded to H98 and Si62; Si79 is bonded to F94, F95, O70 and Cl97; Cl97 is bonded to Si79; H98 is bonded to O68.", "eV": {"r²SCAN+rVV10": -0.32, "HSE06-D3(BJ)": -0.39, "rev-vdW-DF2": -0.4, "RPBE": -0.32}, "agreement": "The slab's 3 methods with dispersion agree on the sign, and span 0.08 eV, or 25% of r²SCAN+rVV10's value. RPBE, without dispersion, has the same sign as r²SCAN+rVV10."}], "rate_constants": {"about": "log₁₀ of rates in s⁻¹ over one saddle at one site, by harmonic transition-state theory. Each takes its method's energies, and r²SCAN+rVV10's quantum vibrations of the atoms that the zero-point terms cover, with those under 50 cm⁻¹ raised to that. The spread is that of the methods with dispersion. It isn't the whole error, since tunnelling, other paths, anharmonic motion and the other atoms' entropy are left out. None is given where a barrier is too low for the theory, or from a molecule that the method binds by under 3kT. They haven't been checked against measurements, and aren't rates of growth or etching.", "tables": [{"of": "From the gas over saddle 2. It's for a free site and an ideal gas at 1 Torr, and holds while adsorbed molecules mostly desorb again. None is given where they would mostly fill the site. ", "rates": [{"celsius": 25, "log10_per_second": {"r²SCAN+rVV10": -16.2, "HSE06-D3(BJ)": -17.0, "rev-vdW-DF2": -15.8, "RPBE": -30.1, "ωB97M-V on a cluster": -16.8}, "spread_in_decades": 1.2}, {"celsius": 250, "log10_per_second": {"r²SCAN+rVV10": -8.6, "HSE06-D3(BJ)": -9.1, "rev-vdW-DF2": -8.4, "RPBE": -16.5, "ωB97M-V on a cluster": -9.0}, "spread_in_decades": 0.7}, {"celsius": 600, "log10_per_second": {"r²SCAN+rVV10": -4.5, "HSE06-D3(BJ)": -4.7, "rev-vdW-DF2": -4.3, "RPBE": -9.2, "ωB97M-V on a cluster": -4.7}, "spread_in_decades": 0.4}]}, {"of": "From the path's start over saddle 2. The molecule can desorb instead, so this doesn't rank gases by how readily they react.", "rates": [{"celsius": 25, "log10_per_second": {"r²SCAN+rVV10": -12.3, "HSE06-D3(BJ)": -13.0, "rev-vdW-DF2": -11.4, "RPBE": null, "ωB97M-V on a cluster": -12.3}, "spread_in_decades": 1.6}, {"celsius": 250, "log10_per_second": {"r²SCAN+rVV10": -2.2, "HSE06-D3(BJ)": -2.6, "rev-vdW-DF2": -1.7, "RPBE": null, "ωB97M-V on a cluster": -2.2}, "spread_in_decades": 0.9}, {"celsius": 600, "log10_per_second": {"r²SCAN+rVV10": 3.1, "HSE06-D3(BJ)": 2.9, "rev-vdW-DF2": 3.4, "RPBE": null, "ωB97M-V on a cluster": 3.1}, "spread_in_decades": 0.5}]}, {"of": "Backwards from the path's end over saddle 2.", "rates": [{"celsius": 25, "log10_per_second": {"r²SCAN+rVV10": -1.0, "HSE06-D3(BJ)": -1.9, "rev-vdW-DF2": -0.6, "RPBE": -2.7, "ωB97M-V on a cluster": -1.4}, "spread_in_decades": 1.3}, {"celsius": 250, "log10_per_second": {"r²SCAN+rVV10": 4.3, "HSE06-D3(BJ)": 3.7, "rev-vdW-DF2": 4.5, "RPBE": 3.3, "ωB97M-V on a cluster": 4.0}, "spread_in_decades": 0.8}, {"celsius": 600, "log10_per_second": {"r²SCAN+rVV10": 7.0, "HSE06-D3(BJ)": 6.7, "rev-vdW-DF2": 7.2, "RPBE": 6.4, "ωB97M-V on a cluster": 6.9}, "spread_in_decades": 0.5}]}]}, "states": {"about": "All of these are r²SCAN+rVV10's, unless a key names another method. An atom's number is its place in the cell, and a bonded neighbour is any atom within about 1.3 times the sum of the covalent radii, which at a saddle can be a mere contact. Energies count from the surface before the step, with any arriving gas far away. An imaginary wavenumber is from DFT's curvature along a direction that the optimiser's model gave, so its size is roughly a lower limit. Stiff vibrations are the harmonic ones above 1300 cm⁻¹, of the atoms around the reacting bonds alone. A slab's gap and edges are those of the whole thin slab at its k-points, surface states and underside included, so they aren't the material's own. Where a molecule has no bound empty level, its LUMO is a state of its box. The dipole is the whole cell's, and is positive where its positive end is on top. Bader's charges are from VASP's smooth valence density, in basins that critic2 found, and in tests lay up to 0.23 e from those of our DFT code (about 6% of Si's, and 10% of H's). ", "in_order": [{"state": "the surface before the step", "is": "a minimum", "lengths_Å": {"Si79–O70": 1.59}, "bonded_neighbours_Å": {"O70": "Si79 1.59, Si72 1.64", "Si79": "F95 1.58, F94 1.58, O70 1.59, O68 1.61"}, "bader_charges_e": {"O70": -1.62, "Si79": 3.26}, "gap_eV": {"r²SCAN+rVV10": 6.0, "HSE06-D3(BJ)": 7.12}, "band_edges_from_the_vacuum_eV": {"r²SCAN+rVV10": {"highest_filled": -8.19, "lowest_empty": -2.19}, "HSE06-D3(BJ)": {"highest_filled": -9.14, "lowest_empty": -2.01}}, "dipole_e_Å": -0.59, "angles_deg": {"Si79–O70–Si72": 128}}, {"state": "the arriving gas", "is": "a molecule of HCl", "lengths_Å": {"Cl97–H98": 1.28}, "stiff_vibrations_per_cm": [2979], "bonded_neighbours_Å": {"Cl97": "H98 1.28", "H98": "Cl97 1.28"}, "bader_charges_e": {"Cl97": -0.3, "H98": 0.3}, "homo_lumo_gap_eV": {"r²SCAN+rVV10": 7.79, "HSE06-D3(BJ)": 8.3}}, {"state": "the path's start", "is": "a minimum", "energy_eV": -0.39, "lengths_Å": {"Si79–Cl97": 3.92, "O70–H98": 3.49, "Cl97–H98": 1.31, "Si79–O70": 1.6}, "stiff_vibrations_per_cm": [2515], "bonded_neighbours_Å": {"O70": "Si79 1.60, Si72 1.64", "Si79": "F94 1.58, F95 1.59, O70 1.60, O68 1.61", "Cl97": "H98 1.31", "H98": "Cl97 1.31"}, "bader_charges_e": {"O70": -1.62, "Si79": 3.27, "Cl97": -0.41, "H98": 0.39, "sum over the atoms from the gas": -0.02}, "gap_eV": {"r²SCAN+rVV10": 5.79, "HSE06-D3(BJ)": 6.71}, "dipole_e_Å": -0.84, "other_bonds_since_the_reactants": "O50–Si71 formed"}, {"state": "saddle 1", "is": "a saddle", "energy_eV": 0.83, "lengths_Å": {"Si79–Cl97": 2.5, "O70–H98": 1.13, "Cl97–H98": 1.67, "Si79–O70": 1.7}, "angles_deg": {"H98–Cl97–Si79": 57, "O70–Si79–Cl97": 73, "Cl97–H98–O70": 134, "Si79–O70–H98": 96}, "imaginary_wavenumber_per_cm": 591, "stiff_vibrations_per_cm": [1767], "bonded_neighbours_Å": {"O70": "H98 1.13, Si79 1.70, Si72 1.70", "Si79": "F94 1.59, F95 1.62, O68 1.61, O70 1.70, Cl97 2.50", "Cl97": "H98 1.67, Si79 2.50", "H98": "O70 1.13, Cl97 1.67"}, "bader_charges_e": {"O70": -1.56, "Si79": 3.23, "Cl97": -0.65, "H98": 0.61, "sum over the atoms from the gas": -0.03}, "gap_eV": {"r²SCAN+rVV10": 5.47, "HSE06-D3(BJ)": 6.38}, "dipole_e_Å": -0.79, "other_bonds_since_the_reactants": "O50–Si71 formed"}, {"state": "intermediate 1", "is": "a minimum", "energy_eV": 0.49, "lengths_Å": {"Si79–Cl97": 2.15, "O70–H98": 0.99, "Cl97–H98": 2.5, "Si79–O70": 1.77}, "other_bonds_since_the_reactants": "O50–Si71 formed"}, {"state": "saddle 2", "is": "a saddle", "energy_eV": 0.92, "lengths_Å": {"Si79–Cl97": 2.11, "O70–H98": 0.97, "Cl97–H98": 2.37, "Si79–O70": 1.96}, "angles_deg": {"H98–Cl97–Si79": 65, "O70–Si79–Cl97": 82, "Cl97–H98–O70": 98, "Si79–O70–H98": 107}, "stiff_vibrations_per_cm": [3655], "bonded_neighbours_Å": {"O70": "H98 0.97, Si72 1.70, Si79 1.96", "Si79": "F94 1.60, F95 1.61, O68 1.65, O70 1.96, Cl97 2.11", "Cl97": "Si79 2.11", "H98": "O70 0.97"}, "bader_charges_e": {"O70": -1.5, "Si79": 3.21, "Cl97": -0.74, "H98": 0.68, "sum over the atoms from the gas": -0.05}, "gap_eV": {"r²SCAN+rVV10": 5.66, "HSE06-D3(BJ)": 6.73}, "dipole_e_Å": -0.61, "other_bonds_since_the_reactants": "O50–Si71 formed"}, {"state": "the path's end", "is": "a minimum", "energy_eV": 0.21, "lengths_Å": {"Si79–Cl97": 1.98, "O70–H98": 0.96, "Cl97–H98": 4.45, "Si79–O70": 4.01}, "stiff_vibrations_per_cm": [3857], "bonded_neighbours_Å": {"O70": "H98 0.96, Si72 1.62", "Si79": "F95 1.56, F94 1.59, O68 1.61, Cl97 1.98", "Cl97": "Si79 1.98", "H98": "O70 0.96"}, "bader_charges_e": {"O70": -1.46, "Si79": 3.2, "Cl97": -0.73, "H98": 0.67, "sum over the atoms from the gas": -0.06}, "gap_eV": {"r²SCAN+rVV10": 5.71, "HSE06-D3(BJ)": 6.84}, "dipole_e_Å": -0.62, "other_bonds_since_the_reactants": "O50–Si71 formed"}]}, "structures": {"about": "Positions in Å of the reacting groups and the atoms that hold them, with the vacuum along +z. The minima and saddles are r²SCAN+rVV10's. The slab is periodic in its plane, so two bonded atoms may be printed a cell apart.", "the path's start": "O68 11.54 5.95 13.15; O70 9.53 5.03 14.75; Si72 7.94 5.40 14.67; Si79 10.76 6.05 14.56; F94 11.77 5.84 15.75; F95 10.17 7.51 14.69; Cl97 12.49 2.61 15.28; H98 11.52 2.17 14.52", "saddle 1": "O68 11.55 6.02 13.19; O70 9.44 4.96 14.83; Si72 7.80 5.40 14.67; Si79 10.76 5.99 14.60; F94 11.45 6.38 15.98; F95 9.85 7.32 14.46; Cl97 11.69 3.73 15.14; H98 10.05 4.03 15.07", "saddle 2": "O68 11.50 6.21 13.16; O70 8.94 5.68 15.50; Si72 7.45 5.55 14.70; Si79 10.60 6.10 14.54; F94 11.37 6.54 15.87; F95 9.74 7.44 14.23; Cl97 10.91 4.03 14.74; H98 9.12 4.89 16.03", "the path's end": "O68 11.54 6.11 13.11; O70 6.91 6.66 15.46; Si72 6.65 5.46 14.40; Si79 10.76 6.00 14.51; F94 11.78 6.13 15.73; F95 9.77 7.21 14.66; Cl97 9.95 4.22 14.79; H98 6.50 6.59 16.32"}, "run_times": ["search for the lowest product with the learned potential PET-MAD and D3(BJ), 2 runs (96 to 98 atoms): 428 to 533 s each on 16 vCPUs (AMD EPYC).", "relaxations with the learned potential PET-MAD and D3(BJ) (96 atoms): 351 s on 8 vCPUs (AMD EPYC).", "search for the step's paths with the learned potential PET-MAD and D3(BJ) (98 atoms): 2,596 s on 16 vCPUs (AMD EPYC).", "starts for a second search with the learned potential PET-MAD and D3(BJ) (98 atoms): 504 s on 8 vCPUs (AMD EPYC).", "searches for saddles and their ends with a learned potential, and not DFT (98 atoms): 55 s on one shared H100.", "first guesses at the step's saddles with the learned potential PET-MAD and D3(BJ) (98 atoms): 601 s on 16 vCPUs (AMD EPYC).", "relaxations with a learned potential, and not DFT (98 atoms): 78 s on one shared H100.", "checks of the proposed structures with the learned potential PET-MAD and D3(BJ) (98 atoms): 42 s on 8 vCPUs (AMD EPYC).", "single points of a molecule or a capped cluster in HSE06-D3(BJ), ωB97M-V, r²SCAN+rVV10, in a triple-zeta basis, in PySCF, 5 runs (28 to 30 atoms): 232 to 386 s each on 16 vCPUs (AMD EPYC, Intel Xeon).", "single points of a molecule or a capped cluster in HSE06-D3(BJ), ωB97M-V, r²SCAN+rVV10, in a triple-zeta basis, in PySCF (2 atoms): 6 s on 8 vCPUs (AMD EPYC)."]}